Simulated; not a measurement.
{"formula": "Nb3SIBr3Cl3", "space_group": "P3m1", "property": "electric field gradients and quadrupole couplings", "method": {"name": "r²SCAN+rVV10", "program": "dft", "known_error": "In our tests on 74 crystals, 83 quadrupole couplings of various elements lay typically 10% from the measured ones, and within 25% four times in five, though small ones can be far off."}, "notes": ["The gradients are for atoms at rest. Vzz is the tensor's principal value of largest size. A coupling is the size of eQVzz/h, for the isotope's tabulated quadrupole moment Q (Stone, IAEA, INDC(NDS)-0833, 2021).", "Spin–orbit coupling is left out, which can move the gradients at and beside I. In our tests it moved some heavy elements' by next to nothing, and Bi's in Bi₂Se₃ by over half."], "caution": "Some of these results are doubtful; see the notes after them.", "structure": {"cell": {"a": 7.111, "c": 6.285}, "sites": [["Nb", "3d", 0.133, 0.867, 0], ["S", "1a", 0, 0, 0.2793], ["I", "1b", "1/3", "2/3", 0.738], ["Br", "3d", 0.5026, 0.4974, 0.2249], ["Cl", "3d", 0.8373, 0.1627, 0.7525]], "relaxed_in": "r²SCAN+rVV10", "starting_structure": "a calculated one from the Open Quantum Materials Database"}, "values": {"sites": {"Nb": {"Vzz_1e21_V_per_m2": -10.8, "asymmetry": 0.05, "isotope": "93Nb", "quadrupole_coupling_size_MHz": 83.9, "highest_NQR_line_MHz": 14.0}, "S": {"Vzz_1e21_V_per_m2": -2.19, "asymmetry": 0.0, "isotope": "33S", "quadrupole_coupling_size_MHz": 3.68, "highest_NQR_line_MHz": 1.84}, "I": {"Vzz_1e21_V_per_m2": -4.93, "asymmetry": 0.0, "isotope": "127I", "quadrupole_coupling_size_MHz": 82.0, "highest_NQR_line_MHz": 24.6}, "Br": {"Vzz_1e21_V_per_m2": 17.7, "asymmetry": 0.93, "isotope": "79Br", "quadrupole_coupling_size_MHz": 132, "highest_NQR_line_MHz": 75.0}, "Cl": {"Vzz_1e21_V_per_m2": -5.66, "asymmetry": 0.24, "Vzz_axis": "at 89° to its shortest bond (to Nb)", "isotope": "35Cl", "quadrupole_coupling_size_MHz": 11.2, "highest_NQR_line_MHz": 5.64}}}, "ground_state": {"method": "r²SCAN+rVV10", "program": "dft", "energy_above_hull_meV_per_atom": 0, "magnetic_order": "none"}, "notes_on_the_results": {"notes": ["By Löwdin's projections, Cl's p orbital along the axis of Vzz holds 1.81 electrons, and the two across it 1.72 each on average. These counts move charge from anions to cations, so they compare only between sites with like neighbours, and to about 0.03 electron. In our tests an imbalance of under 0.2 electron followed the gradient poorly.", "Where the asymmetry is near 1, Vzz's sign and axis say little.", "The remaining notes are on the crystal's structure and ground state.", "At its size, the gap in r²SCAN+rVV10 is typically 20 to 40% too narrow, by our tests, and can be under half the real one."]}, "run_times": {"this_property": ["r²SCAN+rVV10 single point with electric field gradients (11 atoms, 162 k-points): 20 s on 4 vCPUs (AMD EPYC).", "r²SCAN+rVV10 single point (11 atoms, 162 k-points): 20 s on 4 vCPUs (AMD EPYC).", "Together these used 2.7 vCPU-minutes."]}}